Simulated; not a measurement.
{"formula": "LaCu6Au6", "space_group": "Immm", "property": "electric field gradients and quadrupole couplings", "method": {"name": "r²SCAN", "program": "dft", "known_error": "These runs use's own PAW data, which differ from the ground state's."}, "notes": ["The gradients are for atoms at rest. Vzz is the tensor's principal value of largest size. A coupling is the size of eQVzz/h, for the isotope's tabulated quadrupole moment Q (Stone, IAEA, INDC(NDS)-0833, 2021). A site's number counts its element's sites in the structure's order.", "Spin–orbit coupling is left out, which can move the gradients at and beside Au. In our tests it moved some heavy elements' by next to nothing, and Bi's in Bi₂Se₃ by over half.", "At La, Cu1 and Cu2, a coarser mesh of k-points may change the gradient by up to a quarter, or by 0.04 × 10²¹ V/m² where it is small."], "caution": "Some of these results are doubtful; see the notes after them.", "structure": {"cell": {"a": 5.177, "b": 8.98, "c": 8.969}, "sites": [["La", "2a", 0, 0, 0], ["Cu", "4j", 0.5, 0, 0.2361], ["Cu", "8k", 0.25, 0.25, 0.25], ["Au", "4g", 0, 0.3453, 0], ["Au", "4h", 0, 0.3041, 0.5], ["Au", "4i", 0, 0, 0.3387]], "relaxed_in": "r²SCAN", "starting_structure": "a calculated one from the Alexandria database"}, "values": {"sites": {"La": {"Vzz_1e21_V_per_m2": 2.09, "asymmetry": 0.47, "isotope": "139La", "quadrupole_coupling_size_MHz": 10.4, "highest_NQR_line_MHz": 2.18}, "Cu1": {"Vzz_1e21_V_per_m2": -1.78, "asymmetry": 0.18, "isotope": "63Cu", "quadrupole_coupling_size_MHz": 9.48, "highest_NQR_line_MHz": 4.76}, "Cu2": {"Vzz_1e21_V_per_m2": 2.79, "asymmetry": 0.66, "isotope": "63Cu", "quadrupole_coupling_size_MHz": 14.8, "highest_NQR_line_MHz": 7.92}, "Au1": {"Vzz_1e21_V_per_m2": 13.9, "asymmetry": 0.88, "Vzz_axis": "along b (towards a neighbouring Au)", "isotope": "197Au", "quadrupole_coupling_size_MHz": 184, "highest_NQR_line_MHz": 103}, "Au2": {"Vzz_1e21_V_per_m2": -21.4, "asymmetry": 0.05, "Vzz_axis": "along c", "isotope": "197Au", "quadrupole_coupling_size_MHz": 282, "highest_NQR_line_MHz": 141}, "Au3": {"Vzz_1e21_V_per_m2": 18.4, "asymmetry": 0.12, "Vzz_axis": "along c (towards a neighbouring Au)", "isotope": "197Au", "quadrupole_coupling_size_MHz": 243, "highest_NQR_line_MHz": 122}}}, "ground_state": {"method": "r²SCAN", "program": "dft", "energy_above_hull_meV_per_atom": 21, "magnetic_order": "none"}, "notes_on_the_results": {"notes": ["By Löwdin's projections in the DFT code, Au1's d orbitals hold 9.75 electrons, and dxy + dx²−y² − (dxz + dyz)/2 − dz² is +0.03, with z along the axis of Vzz; Au2's d orbitals hold 9.70 electrons, and dxy + dx²−y² − (dxz + dyz)/2 − dz² is +0.01, with z along the axis of Vzz; Au3's d orbitals hold 9.74 electrons, and dxy + dx²−y² − (dxz + dyz)/2 − dz² is +0.03, with z along the axis of Vzz. These counts move charge from anions to cations, so they compare only between sites with like neighbours, and to about 0.03 electron. A positive imbalance makes Vzz more positive, but uneven p orbitals, which aren't counted, often outweigh it.", "The gradient at Au1, Au2 and Au3 is less sure than the known error says. Those of linear gold(I) were 11 to 38% too small, and those of square-planar gold(III) up to 1.9 mm/s off, most of all where the measured one is near zero.", "Where the asymmetry is near 1, Vzz's sign and axis say little."]}, "run_times": {"this_property": ["r²SCAN single point with electric field gradients (13 atoms, 864 k-points): 3.5 min on 4 vCPUs (Intel Xeon).", "r²SCAN single point with electric field gradients on a coarser k-mesh as a check (13 atoms, 500 k-points): 1.9 min on 4 vCPUs (Intel Xeon).", "r²SCAN single point (13 atoms, 500 k-points): 16 s on 16 vCPUs (AMD EPYC).", "Together these used 26 vCPU-minutes."]}}